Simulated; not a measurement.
{"formula": "Os4Al13", "space_group": "C2/m", "property": "surface energy and work function", "of": {"face": "(0 0 1)", "termination": "half a plane of Al, with Al at 0.58 Å and Al at 1.11 Å beneath it as cut"}, "method": {"name": "r²SCAN on a slab", "program": "dft", "known_error": "In our r²SCAN tests, work functions were 0.2 eV too low on average and up to 0.7 (37 faces of 16 crystals), and five elements' mean surface energies within 21% of measurement; compounds' are untested."}, "notes": ["The surface stress is rough: in our test on one face of a metal, it went from 0.8 to 1.9 N/m with the mesh and the thickness.", "The cut leaves half of one plane on each side, and a face that ends in a whole plane can have very different values.", "The cut breaks 21.6 Al–Al (2.58 to 2.95 Å) and 16.2 Os–Al (2.64 to 2.65 Å) bonds per nm², for the two new faces together.", "The slab is bare and stoichiometric. A learned potential (PET-OMat) chose its cut and starting positions, from which r²SCAN relaxed it. A reconstruction may have been missed, and no other thickness was tried.", "The values leave out spin–orbit coupling."], "values": {"surface_energy_J_per_m2": 1.69, "work_function_eV": 4.2, "tensile_surface_stress_averaged_over_directions_N_per_m": 1.6, "outer_atoms_move_out_from_slab_middle_A": {"Al": -0.07}}, "structure": {"cell": {"a": 17.587, "b": 4.21, "c": 7.801, "beta": 115.99}, "sites": [["Os", "4i", 0.2054, 0, 0.7079], ["Os", "4i", 0.4906, 0, 0.1947], ["Al", "2a", 0, 0, 0], ["Al", "4i", 0.0869, 0, 0.7957], ["Al", "4i", 0.0885, 0, 0.3655], ["Al", "4i", 0.241, 0, 0.3831], ["Al", "4i", 0.2948, 0, 0.0829], ["Al", "4i", 0.3701, 0, 0.8414], ["Al", "4i", 0.4145, 0, 0.4321]], "relaxed_in": "r²SCAN", "starting_structure": "a calculated one from the Materials Project", "slab": {"atoms": 68, "thickness_A": 14.0, "surface_cell": {"a": 8.42, "b": 9.04, "gamma": 76.5}}}, "ground_state": {"method": "r²SCAN", "program": "dft", "energy_above_hull_meV_per_atom": 0, "magnetic_order": "none"}, "notes_on_the_results": {"notes": ["Another cut of this face gives 1.66 J/m²."]}, "run_times": {"this_property": ["The learned potential PET-OMat, first guess at the structure, which DFT may not use (17 atoms): 8 s on 4 vCPUs (AMD EPYC).", "The learned potential PET-OMat, screening and relaxations of candidate slabs, 5 runs: from 39 s (at most 112 atoms, 1 face) to 4.2 min (at most 112 atoms, 14 faces) on 16 vCPUs, summing to 9.1 min.", "r²SCAN relaxation in a fixed cell, 4 runs (cell with vacuum): from 37 s (34 atoms, 36 k-points, 6 steps) to 1.7 min (85 atoms, 16 k-points, 7 steps) on 16 vCPUs (AMD EPYC), summing to 5.1 min.", "r²SCAN single point, 8 runs: from 30 s (17 atoms, 780 k-points) to 99 s (68 atoms, 42 k-points, cell with vacuum) on 16 vCPUs (AMD EPYC), summing to 7.6 min.", "Together these used 5.8 vCPU-hours.", "These runs were for 4 cuts of its faces together."]}}